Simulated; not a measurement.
{"formula": "Li3La3PbSn2", "space_group": "P-62m", "property": "relaxed structure and formation energy", "method": {"name": "r²SCAN", "program": "dft", "known_error": "On alloys and other crystals with few anions or none in our tests, it missed measured formation enthalpies by 0.05 eV per atom and volumes by 1.5% on average. Its competing phases and elements may have used any of our builds. Put on one zero, their energies agreed within 0.13 meV per atom in nine of ten, but about one magnetic run in fifty ended in another state."}, "notes": ["A learned potential took the relaxation's first steps, and DFT finished it. No distortion of lower symmetry was looked for, except any that an order of spins or orbitals brings, so the crystal may be unstable against one.", "The values with spin–orbit coupling rest on a further run, with no atom moved. All the others leave it out.", "The hull is built from a list of measured and predicted phases of these elements, in the same method. Most of those were relaxed by a learned potential and then loosely by DFT, which in a few left the potential's cell as it was.", "Without spin–orbit coupling, which lowers free atoms of Tl, Pb, Bi and Po, the cohesive energy is too high.", "Our list of phases has no other structure of this formula, so none was compared.", "r²SCAN puts grey tin, the reference for Sn, about 0.1 eV per atom too far below white tin, the metal (against the real difference in Mehl et al., arXiv:2010.07168). So a metal's formation energy can be about 0.1 eV too high for each Sn atom, as our fit to measured intermetallics also finds, with a wide scatter. That changes its energy above the hull only where elemental Sn is a competing phase."], "caution": "Some of these results are doubtful; see the notes after them.", "values": {"formation_energy_eV_per_atom": -0.762, "energy_above_hull_meV_per_atom": 4, "cohesive_energy_eV_per_atom": 3.64, "band_gap_eV": 0.0, "states_at_fermi_level_per_eV_per_atom": 0.05, "unenhanced_sommerfeld_coefficient_mJ_per_K2_per_mol_of_atoms": 0.12, "density_g_per_cm3": 5.85, "volume_Å3_per_atom": 27.8, "magnetic_order": "none", "formation_energy_with_spin_orbit_eV_per_atom": -0.772, "band_gap_with_spin_orbit_eV": 0.0, "states_at_fermi_level_with_spin_orbit_per_eV_per_atom": 0.06, "dimensions_of_bonding": 3, "is_polar": false, "nearest_neighbours_Å": {"Li–Pb": 3.0, "Li–Sn": 3.05, "La–Pb": 3.32}, "neighbours": {"Li": "2 Pb at 3.00 Å, 2 Sn at 3.05 Å, 2 Li at 3.19 Å and 6 La (2 at 3.55 and 4 at 3.73 Å)", "La": "1 Pb at 3.32 Å, 4 Sn at 3.32 Å, 6 Li (2 at 3.55 and 4 at 3.73 Å) and 4 La at 4.03 Å", "Pb": "6 Li at 3.00 Å and 3 La at 3.32 Å", "Sn": "3 Li at 3.05 Å and 6 La at 3.32 Å"}, "lowest_mixture_of_other_formulas": [{"formula": "LiLaSn", "space_group": "P6_3mc", "share_of_atoms": 0.667, "formation_energy_eV_per_atom": -0.788, "structure_is_by_analogy": true}, {"formula": "LiLaPb", "space_group": "Pnma", "share_of_atoms": 0.333, "formation_energy_eV_per_atom": -0.723, "structure_is_by_analogy": true}], "energy_above_that_mixture_meV_per_atom": 4}, "structure": {"cell": {"a": 7.806, "c": 4.741}, "sites": [["Li", "3f", 0.2359, 0, 0], ["La", "3g", 0.5751, 0, 0.5], ["Pb", "1b", 0, 0, 0.5], ["Sn", "2c", "1/3", "2/3", 0]], "relaxed_in": "r²SCAN", "before_relaxation": {"source": "a calculated one from the Open Quantum Materials Database", "space_group": "P-62m", "cell": {"a": 7.721, "c": 4.759}, "sites": [["Li", "3f", 0.2327, 0, 0], ["La", "3g", 0.5714, 0, 0.5], ["Pb", "1b", 0, 0, 0.5], ["Sn", "2c", "1/3", "2/3", 0]]}}, "notes_on_the_results": {"notes": ["The states at the Fermi level are averaged over about 0.1 eV. Its bands overlap so little that this average may be what gives it most of them, so they and the Sommerfeld coefficient are only rough.", "The formation energy is relative to bcc Li, double hcp La, fcc Pb and grey Sn.", "No lower state came from starting with parallel spins.", "It has no gap, as the valence and conduction bands overlap, by at least 0.08 eV.", "With spin–orbit coupling it has no gap, as the valence and conduction bands overlap by at least 0.07 eV. Without it there is none, as they overlap by at least 0.08 eV. The two overlaps come from different k-points, so a change in them needn't all be the coupling's.", "Its bands, in r²SCAN, touch or overlap only slightly, and that functional can close a real gap."]}, "run_times": {"relaxation_and_ground_state": ["The learned potential PET-MAD, first guess at the structure, which DFT may not use (9 atoms): 16 s on 4 vCPUs (AMD EPYC).", "r²SCAN single point, 5 runs (9 atoms): from 8 s (200 k-points, light settings) to 28 s (200 k-points, spin-polarised, light settings) on 4 vCPUs (Intel Xeon), summing to 86 s.", "r²SCAN relaxation, 2 runs (9 atoms, 4 steps): 21 s (200 k-points) and 26 s (96 k-points) on 4 vCPUs (Intel Xeon).", "r²SCAN single point with band energies, 2 runs (9 atoms, 225 k-points): 13 s (bands at 108 k-points) and 25 s (bands at 273 k-points) on 16 vCPUs (Intel Xeon).", "r²SCAN single point with band energies, 2 runs (9 atoms, 225 k-points): 16 s (bands at 8 k-points) and 21 s (bands at 27 k-points) on 4 vCPUs (Intel Xeon).", "r²SCAN single point with density of states (9 atoms, 96 k-points, 768-point k-mesh for the density of states): 36 s on 4 vCPUs (Intel Xeon).", "r²SCAN+SOC single point with density of states (9 atoms, 96 k-points, 768-point k-mesh for the density of states): 26 s on 16 vCPUs (Intel Xeon).", "r²SCAN+SOC single point with band energies (9 atoms, 96 k-points, bands at 12 k-points): 16 s on 16 vCPUs (Intel Xeon).", "Together these used 36 vCPU-minutes."]}}